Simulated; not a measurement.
{"formula": "La6RuRhIr2", "space_group": "R3", "property": "plasma frequency and Fermi velocity", "method": {"name": "r²SCAN", "program": "The DFT code and BoltzTraP2 26.3.1", "known_error": "In our tests on 28 metals, its plasma frequencies missed the measured ones by 13% in the median and were mostly too high, most of all in the magnets Fe and FeSn, at 1.7 and 2.6 times the measured."}, "notes": ["BoltzTraP2 interpolated the bands from 371 irreducible k-points. The sums over the Fermi surface are at 300 K, without spin–orbit coupling. The plasma frequency is Drude's, unscreened. All electrons are taken to have one mean free path λ, which isn't calculated. Correlations that make electrons heavier are left out."], "structure": {"cell": {"a": 7.222, "c": 19.573}, "sites": [["La", "9b", -0.0029, 0.6621, 0], ["La", "9b", -0.0003, 0.33, 0.5015], ["Ru", "3a", 0, 0, 0.5882], ["Rh", "3a", 0, 0, 0.0863], ["Ir", "3a", 0, 0, 0.2483], ["Ir", "3a", 0, 0, 0.7503]], "relaxed_in": "r²SCAN", "starting_structure": "a calculated one from the Alexandria database"}, "values": {"plasma_frequency_eV": 2.63, "rms_fermi_velocity_1e5_m_per_s": 3.92, "resistivity_times_mean_free_path_1e-16_ohm_m2": 29.7, "lowest_plasma_frequency_eV": 2.49, "highest_plasma_frequency_eV": 2.87, "resistivity_times_mean_free_path_along_best_axis_1e-16_ohm_m2": 26.0, "resistivity_times_mean_free_path_along_worst_axis_1e-16_ohm_m2": 31.9}, "ground_state": {"method": "r²SCAN", "program": "dft", "energy_above_hull_meV_per_atom": 36, "magnetic_order": "none"}, "notes_on_the_results": {"notes": ["The plasma frequency is 2.49 eV in the ab plane and 2.87 along c, with a root mean square of 2.63. On their own k-mesh, these sums have 0.50 states per eV and atom at the Fermi level.", "The resistivity times λ is 31.9 × 10⁻¹⁶ Ω m² in the ab plane and 26.0 along c, with a harmonic mean of 29.7."]}, "run_times": {"this_property": ["r²SCAN single point with band energies, 5 runs (10 atoms, 196 k-points): from 17 s (bands at 56 k-points) to 64 s (bands at 371 k-points) on 16 vCPUs (AMD EPYC), summing to 3.7 min.", "BoltzTraP2, band interpolation and Boltzmann transport, 3 runs (10 atoms, 6 bands): from 3 s (56 irreducible k-points) to 3 s (371 irreducible k-points) on 4 vCPUs (AMD EPYC), summing to 9 s.", "Together these used 60 vCPU-minutes."]}}